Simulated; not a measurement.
{"material": "amorphous Ga₈₉Sn₁₁ oxide", "nominal_atomic_percent": {"Ga": 34.83, "O": 60.86, "Sn": 4.31}, "how_its_cells_were_made": "The learned potential PET-MAD-S 1.6 cooled 6 melts of about 98 atoms (starting temperature 2800 to 3300 K) at 62 to 72 K/ps, with its pressure corrected to DFT's, to 45% of their starting temperature, and then to 300 K in a few ps. VASP, in r²SCAN+rVV10 without spin, then relaxed each glass's atoms and volume at 0 K. Springs kept the hot anions from pairing. So fast a quench leaves more disorder than a real glass has, and the composition may really crystallise or unmix.", "cell": "Number 3 of 6. One cell's values scatter about the glass's.", "atoms_in_the_cell": {"Ga": 34, "O": 61, "Sn": 5}, "structure": {"method": "A learned potential's quench, last relaxed in r²SCAN+rVV10 by our DFT code.", "cubic_cell_side_angstrom": 10.597, "positions_angstrom": {"Ga": [[2.35, 4.41, 5.8], [6.06, 7.49, 5.0], [9.31, 1.16, 9.87], [5.98, 1.54, 5.01], [0.3, 7.16, 7.76], [9.95, 2.84, 2.72], [4.8, 4.08, 0.07], [7.73, 6.36, 7.38], [4.44, 3.14, 7.48], [8.49, 8.61, 9.69], [2.5, 5.23, 8.54], [9.45, 0.06, 1.83], [1.54, 8.7, 1.54], [0.32, 6.55, 0.11], [5.26, 4.71, 5.19], [1.12, 2.47, 8.22], [1.68, 0.75, 0.05], [5.05, 0.6, 1.71], [3.82, 6.89, 3.0], [8.54, 3.54, 8.24], [8.94, 8.99, 4.39], [3.83, 7.12, 10.49], [10.34, 10.33, 7.62], [7.86, 5.52, 0.04], [0.35, 3.68, 0.15], [6.22, 1.55, 9.57], [6.51, 3.08, 2.19], [4.23, 9.89, 9.31], [2.69, 3.87, 2.68], [10.0, 4.71, 5.68], [3.05, 0.57, 6.51], [3.54, 8.15, 7.23], [1.1, 9.18, 5.38], [7.77, 5.23, 3.41]], "O": [[9.41, 1.17, 3.36], [0.17, 1.43, 6.96], [3.06, 9.91, 7.83], [0.05, 8.16, 4.27], [1.09, 5.63, 5.25], [8.36, 9.34, 2.7], [10.09, 7.6, 9.4], [3.94, 5.41, 9.75], [0.58, 8.82, 7.12], [7.69, 5.08, 8.79], [7.13, 6.93, 3.31], [3.57, 0.54, 2.7], [5.77, 9.7, 0.88], [7.39, 7.92, 8.29], [4.1, 3.47, 1.63], [2.15, 6.87, 7.8], [4.83, 7.03, 1.45], [10.09, 3.07, 9.11], [6.07, 1.83, 0.75], [0.14, 7.39, 1.77], [6.48, 4.52, 0.76], [0.92, 3.61, 2.02], [8.76, 3.44, 6.43], [5.59, 3.04, 6.06], [6.16, 1.52, 3.21], [9.43, 5.61, 4.1], [9.61, 5.15, 0.48], [2.65, 8.39, 2.94], [7.45, 0.8, 5.91], [2.92, 2.1, 7.43], [2.85, 8.4, 5.48], [3.26, 3.65, 4.44], [6.69, 5.87, 5.95], [3.82, 4.81, 6.96], [9.85, 10.21, 5.49], [4.41, 8.09, 9.07], [2.35, 5.75, 2.68], [7.68, 8.44, 5.57], [5.77, 0.08, 8.55], [1.33, 4.15, 7.38], [3.43, 0.22, 0.03], [7.68, 7.38, 0.38], [8.63, 10.07, 8.21], [0.78, 10.34, 1.42], [2.1, 7.72, 0.1], [10.48, 3.14, 4.61], [5.36, 8.73, 3.63], [1.77, 2.51, 10.06], [9.82, 1.89, 0.91], [4.64, 0.38, 5.54], [6.22, 4.25, 3.69], [0.38, 0.39, 9.29], [5.11, 2.99, 9.15], [8.69, 10.18, 0.16], [8.32, 3.7, 2.47], [5.32, 8.45, 6.53], [1.27, 5.17, 9.96], [4.54, 6.33, 4.58], [9.59, 6.1, 6.97], [2.0, 0.18, 5.03], [7.87, 2.0, 9.01]], "Sn": [[3.68, 9.79, 4.1], [6.61, 8.27, 1.92], [9.4, 1.6, 5.41], [6.94, 9.61, 7.11], [0.58, 6.41, 3.46]]}}, "density": {"method": "The volume that VASP's r²SCAN+rVV10 gave after the learned potential's quench.", "known_error": "It was 4% from the measured density (root mean square) in 45 oxide glasses and dense films.", "g_per_cm3": 5.5}, "thermal_conductivity": {"method": "Calculated by the harmonic theory of Allen and Feldman, in r²SCAN+rVV10 without spin, by our plane-wave PAW DFT code. That relaxed the cell's atoms again at its volume, to 0.003 eV/Å, and found its force constants by perturbation theory, at 500 eV and Γ. They were interpolated to 4×4×4 wavevectors, with the long-ranged forces of the Born charges. A mode's diffusivity sums its couplings to the others by the heat flux, and we gave that sum's delta function a Gaussian's standard deviation of 1.1 meV, which is four spacings of the lower half of the modes. The modes have Bose–Einstein statistics, and the structure is frozen at every temperature. Anharmonicity, the long free paths of sound waves, any electrons' heat and a film's interfaces are left out.", "known_error": "It usually reads low, and it failed its check on films. For about 55 bulk oxide glasses at room temperature, it gave a median 0.8 of the measured value, and 0.65 to 1.1 for eight in ten. About a quarter of those were measured as diffusivities, which we multiplied by our own heat capacities. For 19 oxide and nitride films the median was 0.8 too, but that range was 0.5 to 1.6, and it predicted the changes between one laboratory's films no better than assuming none. In–Zn and In–Ga–Zn oxides read 0.45 to 0.75, and no oxide of Hf or Zr could be checked. Other temperatures are nearly unchecked, and the cold values can be much lower still, as Si₃N₄'s was at 100 K.", "at_300_k_w_per_m_k": 0.898, "along_x_y_and_z_at_300_k_w_per_m_k": [0.826, 0.911, 0.957], "by_temperature_w_per_m_k": {"100 K": 0.49, "150 K": 0.656, "200 K": 0.766, "250 K": 0.843, "300 K": 0.898, "400 K": 0.966, "500 K": 1.0, "600 K": 1.03}}, "dielectric_response": {"method": "Perturbation theory in r²SCAN+rVV10 by our DFT code, on a shifted 2×2×2 mesh, with the ions' part from the harmonic modes at Γ. One soft mode can dominate that part in a cell.", "known_error": "These weren't themselves checked against measurements. In 356 oxide cells both constants were a median 2% above those of a method in VASP, whose static constant erred by about 25% against measured oxides. That one was 1.6 to 1.8 times too high for five of nine films with much La or Zr, and only 0.4 to 0.6 of the four highest measured constants, those of Nb₂O₅, SrTa₂O₆, LaLuO₃ and a bismuth borate.", "electronic_dielectric_constant": 3.71, "static_dielectric_constant": 12.9, "mean_born_charges_e": {"Ga": 2.98, "O": -1.99, "Sn": 4.05}}, "run_times": ["r²SCAN+rVV10 relaxation, perturbation theory with a field and Allen–Feldman sums in our DFT code (100 atoms): 627 s on 16 vCPUs (AMD EPYC)."]}